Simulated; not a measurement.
{"formula": "NiSe2Cl", "space_group": "C2/m", "property": "one free layer's structure and bands, and the energy to peel it off the crystal", "method": {"name": "r²SCAN+rVV10, with HSE06 for the gap that is marked so", "program": "dft", "known_error": "In our tests its exfoliation energies lay within the wide scatter of measurements for three crystals and 35% under the one measurement for a fourth, the gaps of 11 monolayers were on average a fifth narrower than tunnelling spectra give on a substrate (which itself narrows them), and the ionisation energies of three dichalcogenides were within 0.15 eV of the usual values on a substrate, so that with the narrow gaps their affinities came out 0.4 to 0.6 eV too large, while wide-gap BN's ionisation energy was 1.5 eV too small. Those tests were all without HSE06."}, "notes": ["Here k is in the reciprocal vectors of the layer's cell.", "The layer's values leave out spin–orbit coupling.", "The shortest contact between the crystal's layers is Se–Cl.", "The layer was relaxed with about 14 Å of vacuum between its images, keeping its symmetry, and wasn't tested for distortions or unstable vibrations. Its cell is converged to about 0.3% by its stress, with any steps made between relaxations in fixed cells.", "The space group and the ground state are the bulk crystal's, as are the sizes of the errors in the later notes, though their warnings about the method hold for the layer too."], "caution": "Some of these results are doubtful; see the notes after them.", "values": {"exfoliation_energy_meV_per_Å2": 26.6, "exfoliation_energy_meV_per_atom": 88, "layer_band_gap_eV": 0.27, "layer_gap_is_direct": false, "layer_least_direct_gap_eV": 0.6, "layer_valence_top_at": "k = (0, 0.5)", "layer_conduction_bottom_at": "a point near k = (0.29, −0.15)", "layer_band_gap_hse06_eV": 0.56, "layer_ionisation_energy_eV": 6.53, "layer_electron_affinity_eV": 6.25, "layer_magnetic_order": "none", "layer_thickness_between_outermost_nuclei_Å": 4.72, "layer_strain_when_freed_percent": {"least": -1.8, "greatest": -0.6}, "layer_spacing_in_the_crystal_Å": 6.06, "shortest_contact_between_layers_Å": 3.29}, "structure": {"free_layer": {"layer_group_in_its_standard_setting": "c2/m11", "cell": {"a": 3.535, "b": 7.481, "gamma": 103.67}, "columns": ["element", "x", "y", "height_Å"], "atoms": [["Ni", 0.1523, 0.3045, -0.476], ["Ni", 0.8477, 0.6955, 0.476], ["Se", 0.7447, 0.4894, -1.319], ["Se", 0.4304, 0.8607, -0.612], ["Se", 0.5696, 0.1393, 0.612], ["Se", 0.2553, 0.5106, 1.319], ["Cl", 0.0721, 0.1441, -2.358], ["Cl", 0.9279, 0.8559, 2.358]], "relaxed_in": "r²SCAN+rVV10"}, "bulk_crystal": {"cell": {"a": 12.326, "b": 3.556, "c": 8.727, "beta": 123.48}, "sites": [["Ni", "4i", 0.1195, 0, 0.3155], ["Se", "4i", 0.3459, 0, 0.4827], ["Se", "4i", 0.3895, 0, 0.88], ["Cl", "4i", 0.0925, 0, 0.7888]], "relaxed_in": "r²SCAN+rVV10", "starting_structure": "a calculated one from the Open Quantum Materials Database"}}, "ground_state": {"method": "r²SCAN+rVV10", "program": "dft", "energy_above_hull_meV_per_atom": 99, "magnetic_order": "none"}, "notes_on_the_results": {"notes": ["Where the edges lie is less sure than the gap, since other valleys may come close.", "In HSE06, by the DFT code, at the same positions and without spin–orbit coupling, the layer's gap is 0.56 eV, indirect by 0.44 eV. If this gap lies between the filled and the empty d levels of Ni, HSE06 may overstate it, since in pyrite it sets such levels over 1 eV farther apart than GW does (Zhang and Jiang, 2021, Front. Chem. 9, 747972). The crystal's gap in HSE06 is zero."]}, "run_times": {"this_property": ["r²SCAN+rVV10 single point, 14 runs (8 atoms): from 26 s (128 k-points, cell with vacuum) to 76 s (1,408 k-points) on 16 vCPUs (Intel Xeon), summing to 12 min.", "r²SCAN+rVV10 single point (8 atoms, 45 k-points, cell with vacuum): 18 s on 4 vCPUs (Intel Xeon).", "r²SCAN+rVV10 relaxation in a fixed cell, 4 runs (8 atoms, 128 k-points, cell with vacuum): from 29 s (6 steps) to 44 s (5 steps) on 16 vCPUs (Intel Xeon), summing to 2.2 min.", "r²SCAN+rVV10 single point with band energies, 2 runs (8 atoms, 45 k-points, cell with vacuum): 14 s (bands at 36 k-points) and 19 s (bands at 106 k-points) on 16 vCPUs (Intel Xeon).", "HSE06 single point with band energies (8 atoms, 40 k-points, bands at 4 k-points, cell with vacuum): 52 s on 32 vCPUs (Intel Xeon).", "HSE06 single point with band energies (8 atoms, 108 k-points, bands at 5 k-points): 55 s on 16 vCPUs (Intel Xeon).", "HSE06 single point (8 atoms, 40 k-points, cell with vacuum): 28 s on 32 vCPUs (Intel Xeon).", "HSE06 single point (8 atoms, 108 k-points): 14 s on 16 vCPUs (AMD EPYC).", "Together these used 4.9 vCPU-hours."]}}